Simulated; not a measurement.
{"material": "GaN with Zn on 25% of the cation sites and Mo on 8.33% of the cation sites, stress-free", "series": ["GaN with 3n Zn on cation sites and n Mo on cation sites, in a cell of 48 formula units, stress-free: the number n changes"], "method": "Plane-wave PAW DFT in our DFT code, with static nuclei, in a neutral periodic cell of 48 formula units, Ga32Zn12Mo4N48. Structures were searched with the learned potential PET-MAD, which also proposed the steps, and relaxed on r²SCAN+rVV10's forces at the k-point (¼, ¼, ¼). Values in r²SCAN, PBEsol and LDA are each relaxed again in that functional, on its own lattice, and HSE06's are single points on the r²SCAN+rVV10 structures. Energies, gaps and charges are taken on four k-points that include Γ, after a search for lower electronic states, which also tries spin in the main method, and in the others if the gap is narrow. A gap is between the last filled and the first empty level there, a defect's included. The smooth cutoff is centred at 570 eV, or 510 eV in HSE06. The cell's size and c/a are free, and it keeps its hexagonal shape. The cations are in one fixed quasi-random arrangement. Coordinations are Hoppe's effective ones, with their weighted bond lengths. The dopants' and vacancies' sites aren't searched again in the reversed state, so it can differ in energy. Uniform reversal is a climbing elastic band on which the columns of atoms along c are held in step. The atoms are otherwise free. A barrier is its top over the starting state. That top wasn't tested for a second unstable direction, so a lower way may lie beside it. The polarisation is half the charge that a reversal moves along c, by Berry phases. Those phases, and the images' and the reversed state's energies, are at (¼, ¼, ¼). The steepest slope is the field along c at which the band's own path would run downhill throughout. Nothing is relaxed in a field, so it only estimates the intrinsic coercive field. Real films switch by nuclei and moving walls, at lower fields. The free path holds no atoms, and its barrier depends on the cell's size. It was searched with PET-MAD, on which its way between the saddles rests. The other methods have only the saddle that is highest in the main one.", "known_errors": ["The checks against measurements give mean differences, for r²SCAN+rVV10 unless another method is named. Our marks were set beforehand. A value's is in brackets, and changes between compositions or stresses have to be within 50% of their size, with 80% going the right way.", "The polarisation, against the remanent one of AlScN, AlBN, AlYN, AlGdN, GaScN and ZnMgO films: 7% off on 15 values (mark 10%); the changes are 37% off; 6 of 6 go the right way. This met our marks.", "The steepest slope of a uniform reversal's energy against its polarisation, in stress-free cells, against alloy films' coercive fields: 4.0 times as large on 9 values (mark 50%). This missed our marks. In clamped AlScN it's 6 times. Films switch by nuclei and moving walls.", "That slope's relative changes, against those of coercive fields: the changes are 39% off; 12 of 14 go the right way. This met our marks.", "Barriers have no measured values. Other dopants weren't checked, nor the effects of vacancies.", "VASP's r²SCAN+rVV10 differs by 1% on 6 barriers (of 228 meV per formula unit on average).", "In undoped crystals, on 24 barriers (of 409 meV per formula unit on average), the differences from the RPA are 3% for r²SCAN+rVV10, 4% for r²SCAN, 8% for PBEsol, 4% for LDA and 2% for HSE06.", "The free path is searched twice, the second time harder, and the lower sound one is kept. ", "Our DFT code warns that the Berry phases' mesh is coarse, but 2×2×4 k-points changed 7 polarisations by 0.2% at most.", "Another quasi-random arrangement of the dopants changed 12 uniform barriers by 4% on average, and 19 meV per formula unit at most."], "doubts": ["Some of these results are doubtful; see the notes after them."], "starting_state": {"r²SCAN+rVV10": {"a_A": 3.219, "c_A": 5.218, "c_over_a": 1.621, "mean_u": 0.3758, "least_and_most_buckling_of_a_column_A": [0.53, 0.73], "volume_per_cation_site_A3": 23.4, "by_element": {"Ga": {"coordination": 3.8, "bond_A": 1.94, "bader_charge_e": 1.66}, "Mo": {"coordination": 3.9, "bond_A": 1.87, "bader_charge_e": 2.23}, "Zn": {"coordination": 3.7, "bond_A": 2.008, "bader_charge_e": 1.12}, "N": {"coordination": 3.8, "bond_A": 1.95, "bader_charge_e": -1.57}}}, "gap_eV": {"r²SCAN+rVV10": 0.07, "HSE06": 0.68}}, "uniform_reversal": {"by the layered hexagonal structure": {"motion": "Each buckled layer flattens, and buckles the other way.", "barrier_meV_per_formula_unit": {"r²SCAN+rVV10": 327.9, "r²SCAN": 335.6, "PBEsol": 310.5, "LDA": 319.6, "HSE06": 334.3}, "no_polarisation": {"r²SCAN+rVV10": "The gap falls under 0.15 eV on this route.", "r²SCAN": "The gap falls under 0.15 eV on this route.", "PBEsol": "The gap falls under 0.15 eV on this route.", "LDA": "The gap falls under 0.15 eV on this route."}, "reversed_state's_energy_meV_per_formula_unit": {"r²SCAN+rVV10": 16.2, "r²SCAN": 16.0, "PBEsol": 15.0, "LDA": 15.0}, "r²SCAN+rVV10": {"images": {"energy_meV_per_formula_unit": [0.0, 18.2, 68.2, 143.6, 231.2, 301.7, 327.7, 297.5, 224.6, 143.1, 77.8, 33.1, 16.2], "largest_force_left_eV_per_A": 0.07}}, "top": {"r²SCAN+rVV10": {"a_A": 3.336, "c_A": 4.725, "c_over_a": 1.416, "mean_u": 0.4991, "least_and_most_buckling_of_a_column_A": [-0.01, 0.01], "volume_per_cation_site_A3": 22.77, "by_element": {"Ga": {"coordination": 3.6, "bond_A": 1.944, "bader_charge_e": 1.69}, "Mo": {"coordination": 3.7, "bond_A": 1.902, "bader_charge_e": 2.21}, "Zn": {"coordination": 3.6, "bond_A": 2.018, "bader_charge_e": 1.15}, "N": {"coordination": 3.6, "bond_A": 1.954, "bader_charge_e": -1.6}}}, "gap_eV": {"r²SCAN+rVV10": 0.17, "HSE06": 0.79}}}}, "lowest_free_path_found": {"search": "PET-MAD relaxed 10 paths, towards 1 reversed state. The one that was kept, by its r²SCAN+rVV10 top, began as the route by the layered hexagonal structure, taken by single columns. It has 14 high summits in PET-MAD, of which r²SCAN+rVV10 refined 1.", "barrier_meV_per_formula_unit": {"r²SCAN+rVV10": 100.5, "r²SCAN": 94.1, "PBEsol": 94.1, "LDA": 102.1, "HSE06": 87.7}, "r²SCAN+rVV10": {"barrier_eV_per_cell": 4.82, "barrier_over_the_lowest_uniform_one": 0.31, "columns_at_the_top": {"under a fifth of the way": 10, "on their way": 2, "over four fifths of the way": 12}}, "top": {"r²SCAN+rVV10": {"a_A": 3.231, "c_A": 5.305, "c_over_a": 1.642, "mean_u": 0.5184, "least_and_most_buckling_of_a_column_A": [-0.75, 0.74], "volume_per_cation_site_A3": 23.98, "by_element": {"Ga": {"coordination": 3.8, "bond_A": 1.936, "bader_charge_e": 1.66}, "Mo": {"coordination": 3.8, "bond_A": 1.864, "bader_charge_e": 2.22}, "Zn": {"coordination": 3.6, "bond_A": 1.997, "bader_charge_e": 1.12}, "N": {"coordination": 3.7, "bond_A": 1.943, "bader_charge_e": -1.57}}}, "gap_eV": {"r²SCAN+rVV10": 0.14, "HSE06": 0.82}}}, "changes": {"from": "GaN, stress-free", "the barrier to uniform reversal by the layered hexagonal structure, in meV per formula unit": {"r²SCAN+rVV10": -162.3, "r²SCAN": -159.8, "PBEsol": -157.6, "LDA": -167.4, "HSE06": -155.4, "methods_agree_on_the_sign": "yes"}, "the barrier on the lowest free path found, in meV per formula unit": {"r²SCAN+rVV10": -25.7, "r²SCAN": -25.9, "PBEsol": -24.4, "LDA": -24.5, "HSE06": -28.7, "methods_agree_on_the_sign": "yes"}}, "r²SCAN+rVV10_structure_at_the_top_by_the_layered_hexagonal_structure": {"cell_A": [[10.008, 0.0, 0.0], [0.0, 11.556, 0.0], [0.0, 0.0, 9.451]], "fractional_positions": {"Ga": "0.0036 0.0003 0.9618; 0.1631 0.2509 0.9649; 0.9961 0.1617 0.2148; 0.0041 0.0026 0.4752; 0.1640 0.2480 0.4758; 0.9912 0.1653 0.7235; 0.1636 0.4160 0.7185; 0.0023 0.6767 0.1948; 0.1664 0.9159 0.2187; 0.9966 0.5027 0.4860; 0.9981 0.6697 0.7436; 0.1576 0.9108 0.7182; 0.3321 0.1631 0.2108; 0.4989 0.4150 0.2196; 0.4964 0.2504 0.4545; 0.3332 0.5031 0.9657; 0.4987 0.7423 0.9739; 0.4994 0.9163 0.2434; 0.5033 0.7415 0.4616; 0.5062 0.9131 0.6922; 0.8314 0.2534 0.9771; 0.6690 0.1657 0.2343; 0.6703 0.9992 0.4659; 0.8358 0.2560 0.4600; 0.6754 0.1622 0.7020; 0.8316 0.4153 0.7258; 0.6660 0.5024 0.9957; 0.8382 0.9143 0.2387; 0.6693 0.5018 0.4424; 0.8360 0.7397 0.4636; 0.6662 0.6745 0.7254; 0.8338 0.9123 0.6991", "Mo": "0.1671 0.4172 0.2236; 0.3388 0.1628 0.7310; 0.5032 0.4149 0.7191; 0.6683 0.9991 0.9715", "Zn": "0.9973 0.4996 0.9523; 0.1716 0.7505 0.9681; 0.1643 0.7478 0.4692; 0.3342 0.9937 0.9810; 0.5014 0.2522 0.9896; 0.3280 0.0020 0.4568; 0.3319 0.6751 0.2278; 0.3338 0.5035 0.4741; 0.3330 0.6736 0.7092; 0.8393 0.4195 0.2118; 0.8278 0.7470 0.9757; 0.6672 0.6746 0.2111", "N": "0.0016 0.9985 0.2102; 0.1664 0.2473 0.2195; 0.9980 0.1682 0.4641; 0.1601 0.4120 0.4568; 0.9897 0.0029 0.7263; 0.1618 0.2468 0.7198; 0.9977 0.1697 0.9733; 0.1711 0.4133 0.9842; 0.0153 0.5037 0.2238; 0.1634 0.7579 0.2199; 0.9980 0.6599 0.4616; 0.1631 0.9225 0.4964; 0.0017 0.4985 0.7158; 0.1595 0.7467 0.7169; 0.9973 0.6663 0.9758; 0.1658 0.9219 0.9396; 0.3333 0.0017 0.2179; 0.4973 0.2472 0.2267; 0.3328 0.1747 0.4910; 0.5077 0.4122 0.4837; 0.3454 0.0092 0.7195; 0.5069 0.2448 0.7166; 0.3296 0.1712 0.9499; 0.5003 0.4191 0.9549; 0.3288 0.4918 0.2170; 0.5016 0.7593 0.2063; 0.3393 0.6679 0.4672; 0.5079 0.9155 0.4675; 0.3366 0.4883 0.7222; 0.5021 0.7576 0.7285; 0.3364 0.6611 0.9692; 0.5135 0.9164 0.9653; 0.6682 0.0013 0.2075; 0.8324 0.2475 0.2189; 0.6664 0.1658 0.4677; 0.8300 0.4181 0.4852; 0.6690 0.9996 0.7282; 0.8311 0.2492 0.7176; 0.6684 0.1618 0.9672; 0.8231 0.4148 0.9514; 0.6605 0.4975 0.2183; 0.8367 0.7528 0.2355; 0.6666 0.6611 0.4895; 0.8349 0.9200 0.4667; 0.6557 0.4978 0.7173; 0.8360 0.7508 0.7033; 0.6634 0.6602 0.9469; 0.8278 0.9225 0.9700"}}, "notes_on_the_results": {"doubts": ["In the wurtzite phase our DFT code warned of no_initial_moments.", "In r²SCAN+rVV10 the wurtzite phase has almost no gap, for which these k-points are few.", "In images of the route by the layered hexagonal structure, our DFT code warned of changed_order.", "The search for electronic states lowered the top of the route by the layered hexagonal structure by 0.23 eV a cell in r²SCAN+rVV10, 0.24 eV a cell in r²SCAN, 0.06 eV a cell in PBEsol, 0.04 eV a cell in LDA and 0.59 eV a cell in HSE06. The lower energy is used, but the atoms weren't relaxed again in that state.", "In r²SCAN+rVV10 the free path's top has almost no gap, for which these k-points are few."]}, "run_times": ["one route's r²SCAN+rVV10 relaxations and elastic bands in our DFT code, with starts and steps from PET-MAD (96 atoms): 1,065 s on 8 vCPUs (AMD EPYC 9755).", "a search for paths with PET-MAD, and its r²SCAN+rVV10 saddles in our DFT code, 2 runs (96 atoms): 3,108 to 5,154 s each on 16 vCPUs (Intel Xeon 6975P-C, Intel Xeon Platinum 8488C).", "r²SCAN+rVV10 single points in our DFT code, with a search for lower electronic states and Bader charges (96 atoms): 2,179 s on 8 vCPUs (AMD EPYC 9755).", "the phases, bands and saddle relaxed again in r²SCAN, in our DFT code, with steps from PET-MAD (96 atoms): 1,034 s on 8 vCPUs (AMD EPYC 9755).", "r²SCAN single points in our DFT code, with a search for lower electronic states (96 atoms): 2,490 s on 8 vCPUs (AMD EPYC 9755).", "the phases, bands and saddle relaxed again in PBEsol, in our DFT code, with steps from PET-MAD (96 atoms): 627 s on 8 vCPUs (AMD EPYC 9755).", "PBEsol single points in our DFT code, with a search for lower electronic states (96 atoms): 1,199 s on 8 vCPUs (AMD EPYC 9755).", "the phases, bands and saddle relaxed again in LDA, in our DFT code, with steps from PET-MAD (96 atoms): 998 s on 8 vCPUs (AMD EPYC 9755).", "LDA single points in our DFT code, with a search for lower electronic states (96 atoms): 1,502 s on 8 vCPUs (AMD EPYC 9755).", "HSE06 single points in our DFT code, with a search for lower electronic states (96 atoms): 200 s on one H100.", "r²SCAN+rVV10 single points in our DFT code, with a search for lower electronic states and Berry phases (96 atoms): 4,447 s on 8 vCPUs (AMD EPYC 9755).", "r²SCAN single points in our DFT code, with a search for lower electronic states and Berry phases (96 atoms): 4,082 s on 8 vCPUs (AMD EPYC 9755).", "PBEsol single points in our DFT code, with a search for lower electronic states and Berry phases (96 atoms): 1,815 s on 8 vCPUs (AMD EPYC 9755).", "LDA single points in our DFT code, with a search for lower electronic states and Berry phases (96 atoms): 1,763 s on 8 vCPUs (AMD EPYC 9755)."]}